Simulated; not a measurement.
{"formula": "Y3Zn3Sn2", "space_group": "Cmcm", "property": "Mössbauer parameters", "of": {"nucleus": "119Sn"}, "method": {"name": "r²SCAN", "program": "dft", "known_error": "In our tests its isomer shifts missed 27 measured ones by 0.12 mm/s on average, and its splittings were typically a quarter off, and too large for tin(II)."}, "notes": ["The parameters are for atoms at rest. Velocities are for the γ ray of 23.87 keV. The splitting has the sign of eQVzz, for the excited level's tabulated quadrupole moment Q of −132 mb (Stone, IAEA, INDC(NDS)-0833, 2021).", "The hyperfine field rests on the calculated magnetic order, leaves out its orbital and dipolar parts, and isn't given as a value. At Sb in Pd₂MnSb it was 15% too large (Phys. Rev. C 13, OSTI 7362589).", "The isomer shift is against CaSnO₃ or SnO₂, from the density at the nucleus by a straight line that is fitted to the measured shifts of 27 sites. How well it ranks similar crystals hasn't been tested.", "Spin–orbit coupling is left out, which can move the gradients at and beside Sn. In our tests it moved some heavy elements' by next to nothing, and Bi's in Bi₂Se₃ by over half.", "The gradients are those of the magnetic state, whose order, uneven filling of the orbitals or slight distortion can give a site a gradient or an asymmetry that the structure's symmetry forbids."], "caution": "The crystal's structure or ground state is in some doubt; see the notes after the results.", "structure": {"cell": {"a": 4.386, "b": 11.027, "c": 15.106}, "sites": [["Y", "4c", 0, 0.1388, 0.25], ["Y", "8f", 0, 0.4217, 0.1125], ["Zn", "4c", 0, 0.8654, 0.25], ["Zn", "8f", 0, 0.1052, 0.0335], ["Sn", "8f", 0, 0.2905, 0.6051]], "relaxed_in": "r²SCAN", "starting_structure": "a guess, made by putting other elements into a known structure and scaling its cell"}, "values": {"sites": {"Sn": {"isomer_shift_mm_per_s": 1.73, "quadrupole_splitting_mm_per_s": -0.59, "Vzz_1e21_V_per_m2": 7.07, "asymmetry": 0.2, "Vzz_axis": "at 62° to its shortest bond (to Zn)", "contact_hyperfine_field_T": null}}}, "ground_state": {"method": "r²SCAN", "program": "dft", "energy_above_hull_meV_per_atom": 77, "magnetic_order": "ferromagnetic", "kind_of_order_is_decided_in_this_method": false}, "notes_on_the_results": {"notes": ["At Sn, a coarser mesh of k-points changes the quadrupole splitting by 0.04 mm/s.", "At Sn the calculation gives a contact hyperfine field of −5.0 T, counted as positive along the crystal's net spin moment.", "By Löwdin's projections, Sn's valence shell holds 1.46 s and 3.62 p electrons, of which the p orbital along the axis of Vzz holds 1.17 electrons, and the two across it 1.23 each on average. These counts move charge from anions to cations, so they compare only between sites with like neighbours, and to about 0.03 electron. In our tests an imbalance of under 0.2 electron followed the gradient poorly. In a few test crystals an s electron was worth about +3.6 mm/s of shift, and a p electron −0.4.", "The remaining notes are on the crystal's structure and ground state.", "The crystal's relaxation moved far from the starting structure.", "The magnetic order is undecided, since the lowest states are too close to rank with confidence. DFT often gives a metal weak moments that the real one lacks, so this one's may not be real."]}, "run_times": {"this_property": ["r²SCAN single point with electric field gradients, 2 runs (16 atoms, spin-polarised): 88 s (288 k-points) and 95 s (480 k-points) on 16 vCPUs (AMD EPYC).", "r²SCAN single point, 2 runs (16 atoms, 288 k-points, spin-polarised): 63 s to 2.5 min each on 16 vCPUs.", "Together these used 1.8 vCPU-hours."]}}